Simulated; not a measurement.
{"series": "Metals through monolayer h-BN with a four-atom hole (one N and its three neighbours)", "what_changes": "the metal", "about": "These values are gathered from the members' own records, and the series may have further members that aren't given here. A pair of members is compared in the methods that have both. The methods disagree on it if two put it in opposite orders, each by more than any stated margin, and it's otherwise too close to tell if one is within that margin. Signs are counted likewise. A percentage is null where the mean size is within the margin. Agreement between methods doesn't show that they're right.", "quantities": [{"quantity": "the barrier for one neutral atom to pass through, from where it lands on the upper face (0 where it falls into the opening; a low one can hide a deep trap, as it leaves out the energy to get away), in eV"}, {"quantity": "the atom's binding energy in the deepest minimum that was found at the opening with the sheet's atoms in their places, from the free atom (positive where it binds), in eV", "methods_and_checks": ["Plane-wave PAW DFT in our DFT code, on a neutral, free-standing sheet. r²SCAN+rVV10 (in TaS₂ and NbS₂, rev-vdW-DF2) relaxed the minima and paths, which the learned potential PET-MAD-S 1.6 proposed, and the other functionals are single points at its structures. The barriers are unchecked, as we found no measured one for a metal's passage through a known opening. Against related measurements, mostly on supported sheets or bulk crystals, r²SCAN+rVV10 missed two of our marks. Taking a top under the free atom's energy plus 0.3 eV as passable, it gave 4 of 5 reported outcomes (3 of them inferred with DFT's help), but not the only one that was blocked, Au at bilayer silica. For K on graphene it gave a binding 46% (0.46 eV) stronger, and a height just over 7% lower, than those on graphite, against marks of 25% and 7%. It met our marks on 6 bond lengths in graphene's holes (1.2% off on average; 4 are EXAFS fits of N-doped carbon powders) and on adatoms' sites and magnetism (5 of 6 right, but not Co's site). The search can miss a lower path or minimum. A second one, with other random starts and twice the effort, moved 5 of 58 random cases' barriers by over 0.1 eV: one down by 0.4 eV (53%), and four up by 8 to 14%. Another learned potential led DFT to a barrier over 0.1 eV lower in 2 of 27 (by 4 to 5%), and to such a deeper minimum in 1 of 28 (by 7% of its binding). Cells about twice as large moved 10 barriers by 0.05 eV on average (1.5% of their mean, but 45% of the smallest), and their binding energies by up to 7%, though the cases that depend most on the k-mesh weren't among them. In 4 cases VASP, on the same structures, differed by up to 0.02 eV in the barrier (at most 8%) and up to 0.13 eV in the binding energy (29% of that one)."], "agreement": {"margin": 0.1, "all methods": {"on_each_pair's_order": {"agree": 722, "disagree": 29, "too_close_to_tell": 29}}, "HSE06+rVV10 against r²SCAN+rVV10": {"on_each_pair's_order": {"agree": 742, "disagree": 14, "too_close_to_tell": 24}, "mean_difference": -0.428, "mean_absolute_difference_as_percent_of_the_mean_size": 5.4}, "rev-vdW-DF2 against r²SCAN+rVV10": {"on_each_pair's_order": {"agree": 748, "disagree": 12, "too_close_to_tell": 20}, "mean_difference": -1.15, "mean_absolute_difference_as_percent_of_the_mean_size": 13.9}, "RPBE against r²SCAN+rVV10": {"on_each_pair's_order": {"agree": 747, "disagree": 10, "too_close_to_tell": 23}, "mean_difference": -2.11, "mean_absolute_difference_as_percent_of_the_mean_size": 25.6}}}]}